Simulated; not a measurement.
{"formula": "ZrVCo", "space_group": "Amm2", "property": "electric field gradients and quadrupole couplings", "method": {"name": "r²SCAN", "program": "dft", "known_error": "In our tests on 74 crystals, none a known magnet or with a U, 83 quadrupole couplings lay typically 10% from the measured ones, but small ones can be far off, and in four salts with nearly degenerate d orbitals Fe's Mössbauer splittings were mostly 1.6 to 3 times too large."}, "notes": ["The gradients are for atoms at rest. Vzz is the tensor's principal value of largest size. A coupling is the size of eQVzz/h, for the isotope's tabulated quadrupole moment Q (Stone, IAEA, INDC(NDS)-0833, 2021). A site's number counts its element's sites in the structure's order.", "The gradients are those of the magnetic state, whose order, uneven filling of the orbitals or slight distortion can give a site a gradient or an asymmetry that the structure's symmetry forbids. Where it makes a site's atoms differ, the largest is given. An NQR line leaves out the hyperfine field of that order, which would split it.", "The remaining notes are on the crystal's structure and ground state.", "r²SCAN puts the magnetic metals Cr, Fe and Co too low in energy beside many of their compounds, so one that has been made can seem unstable, most of all where that element is among its competing phases.", "r²SCAN can give a metal moments that are too large, or that the real one lacks, and can choose the wrong order."], "caution": "Some of these results are doubtful; see the notes after them.", "structure": {"cell": {"a": 8.353, "b": 5.126, "c": 8.482}, "sites": [["Zr", "4c", 0.1969, 0, 0], ["Zr", "4c", 0.3175, 0, 0.3372], ["V", "2a", 0, 0, 0.496], ["V", "2b", 0.5, 0, 0.8155], ["V", "4d", 0, 0.2475, 0.2515], ["Co", "4c", 0.2522, 0, 0.6684], ["Co", "4e", 0.5, 0.2443, 0.0735]], "relaxed_in": "r²SCAN", "starting_structure": "a calculated one from the Materials Project"}, "values": {"sites": {"Zr1": {"Vzz_1e21_V_per_m2": -3.45, "asymmetry": 0.35, "isotope": "91Zr", "quadrupole_coupling_size_MHz": 14.7, "highest_NQR_line_MHz": 4.3}, "Zr2": {"Vzz_1e21_V_per_m2": 1.95, "asymmetry": 0.02, "isotope": "91Zr", "quadrupole_coupling_size_MHz": 8.32, "highest_NQR_line_MHz": 2.5}, "V1": {"Vzz_1e21_V_per_m2": -3.43, "asymmetry": 0.9, "Vzz_axis": "along a", "isotope": "51V", "quadrupole_coupling_size_MHz": 4.32, "highest_NQR_line_MHz": 0.845}, "V2": {"Vzz_1e21_V_per_m2": 0.4, "asymmetry": 0.74, "Vzz_axis": "along a", "isotope": "51V", "quadrupole_coupling_size_MHz": 0.501, "highest_NQR_line_MHz": 0.101}, "V3": {"Vzz_1e21_V_per_m2": 2.33, "asymmetry": 0.8, "Vzz_axis": "at 14° to its shortest bond (to V)", "isotope": "51V", "quadrupole_coupling_size_MHz": 2.93, "highest_NQR_line_MHz": 0.586}, "Co1": {"Vzz_1e21_V_per_m2": 2.11, "asymmetry": 0.13, "isotope": "59Co", "quadrupole_coupling_size_MHz": 21.4, "highest_NQR_line_MHz": 4.58}, "Co2": {"Vzz_1e21_V_per_m2": -0.85, "asymmetry": 0.56, "isotope": "59Co", "quadrupole_coupling_size_MHz": 8.67, "highest_NQR_line_MHz": 1.8}}}, "ground_state": {"method": "r²SCAN", "program": "dft", "energy_above_hull_meV_per_atom": 69, "magnetic_order": "antiferromagnetic"}, "notes_on_the_results": {"notes": ["By Löwdin's projections, V1's d orbitals hold 4.05 electrons, and dxy + dx²−y² − (dxz + dyz)/2 − dz² is +0.19, with z along the axis of Vzz; V2's d orbitals hold 4.01 electrons, and dxy + dx²−y² − (dxz + dyz)/2 − dz² is −0.05, with z along the axis of Vzz; V3's d orbitals hold 4.02 electrons, and dxy + dx²−y² − (dxz + dyz)/2 − dz² is −0.14, with z along the axis of Vzz. These counts move charge from anions to cations, so they compare only between sites with like neighbours, and to about 0.03 electron. A positive imbalance makes Vzz more positive, but uneven p orbitals, which aren't counted, often outweigh it.", "At Zr1, Zr2, Co1 and Co2, a coarser mesh of k-points may change the gradient by up to a quarter, or by 0.04 × 10²¹ V/m² where it is small.", "Where the asymmetry is near 1, Vzz's sign and axis say little.", "The remaining notes are on the crystal's structure and ground state.", "Another structure of this formula, one from the Materials Project in space group Amm2 too but with its atoms arranged differently, lies 7 meV per atom below the crystal."]}, "run_times": {"this_property": ["r²SCAN single point with electric field gradients, 2 runs (24 atoms, spin-polarised): 3.8 min (240 k-points) and 5.0 min (540 k-points) on 16 vCPUs (Intel Xeon).", "r²SCAN single point (24 atoms, 240 k-points, spin-polarised): 2.8 min on 16 vCPUs (Intel Xeon).", "Together these used 3.1 vCPU-hours."]}}